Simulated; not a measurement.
{"formula": "GdScO3", "space_group": "Pnma", "property": "the electronic and static permittivities, Born charges and optical vibrations at Γ", "method": {"name": "the dielectric response, starting from the crystal as relaxed in r²SCAN+rVV10", "program": "our DFT code", "run_in": "r²SCAN+rVV10, with HSE06's ε∞", "by_quantity": ["birefringence: HSE06, on the structure from r²SCAN+rVV10, of the electrons alone, at long wavelengths; in size", "electronic permittivity: HSE06, on the structure from r²SCAN+rVV10", "refractive index: HSE06, on the structure from r²SCAN+rVV10, of the electrons alone, at long wavelengths"], "in_general": "Perturbation theory gives the electronic permittivity and, except in most magnets, the Born charges. Where it can't take the ground state's functional, another stands in. Harmonic vibrations give the ions' part. Against measurements, r²SCAN's electronic permittivity was typically 5% off (HSE06's 2%), at worst 31% high or 66% low, and the top frequency 3%. Across 120 crystals, r²SCAN's static permittivity was typically 4% off below 20, and 21% above. Our DFT code gives the electrons' response and force constants. A repeat uses VASP. Our own scripts take slopes where runs give only forces or Berry phases, impose symmetry and sum rules, find the modes, and apply Gonze and Lee's formulas."}, "caution": "Some of these results are doubtful; see the notes after them.", "values": {"electronic_permittivity": "4.21 (in HSE06, on the structure from r²SCAN+rVV10)", "static_permittivity": 24.7, "refractive_index": "2.052 (in HSE06, on the structure from r²SCAN+rVV10)", "birefringence": "0.049 (in HSE06, on the structure from r²SCAN+rVV10)", "lowest_optical_vibration_at_Γ_in_cm⁻¹": "85 (in r²SCAN+rVV10)", "highest_vibration_at_Γ_without_the_longitudinal_shift_in_cm⁻¹": "671 (in r²SCAN+rVV10)", "highest_vibration_at_Γ_with_the_longitudinal_shift_in_cm⁻¹": 704}, "structure": {"cell": {"a": 5.739, "b": 7.913, "c": 5.464}, "sites": [["Gd", "4c", 0.0612, 0.25, 0.4822], ["Sc", "4a", 0, 0, 0], ["O", "4c", 0.4503, 0.25, 0.6218], ["O", "8d", 0.1951, 0.5634, 0.6923]], "relaxed_in": "r²SCAN+rVV10", "starting_structure": "a measured one from the Crystallography Open Database"}, "notes_on_the_results": {"notes": ["Our DFT code calculated the vibrations at Γ and the Born charges in r²SCAN+rVV10, from the forces and the Berry phases with atoms moved, for the relaxed crystal, in its magnetic order. Perturbation theory here doesn't take that functional with spin, so the electronic permittivity is HSE06's, on the same structure. The field's k-mesh was a little too coarse. So the response is corrected by half of the change that PBEsol shows from that mesh to a converged one, since HSE06's electronic permittivity changed by about that share in our tests. Uncorrected, its mean is 4.20. In our tests HSE06's electronic permittivity was 5% below the measured one in MnO, and 7 to 25% below PBEsol+U's in four oxides.", "Electronic permittivity ε∞, with the ions held: 4.26 along a, 4.09 along b and 4.29 along c, with a mean of 4.21. Well below the gap and above the vibrations, the mean gives a refractive index of 2.052, and the birefringence is 0.049.", "Born charges in e, as means over directions: Gd +3.92 (principal values +3.57, +3.89 and +4.29), Sc +4.00, O1 −2.66 (principal values −3.01, −2.99 and −1.98), O2 −2.63 (principal values −3.24, −2.51 and −2.14).", "Static permittivity, with the ions free and the cell held: 21.4 along a, 27.6 along b and 25.1 along c, with a mean of 24.7. Of the 20.5 that the ions add to the mean, 4.94 comes from the vibration at 128 cm⁻¹ (kinetic energy 69% O, 20% Gd and 11% Sc), 3.60 from that at 169 cm⁻¹ (56% O, 29% Gd and 16% Sc) and 1.90 from that at 197 cm⁻¹ (42% O, 33% Gd and 25% Sc). The lowest vibration that adds 0.1 or more is at 99 cm⁻¹ (83% Gd and 12% Sc), and adds 0.28. The polar vibrations' mean frequency, weighted by what each adds and taken over inverse squares, is 183 cm⁻¹.", "Optical vibrations at Γ, without the longitudinal shift, run from 85 to 671 cm⁻¹, and number 57. The lowest one's kinetic energy is 77% Gd and 17% O, and the highest one's 100% O. With the field that a long polar wave brings, the highest frequency in any direction is 704 cm⁻¹, and that vibration's kinetic energy is 76% O and 20% Sc.", "For comparison, the crystal was relaxed again and calculated wholly in PBEsol, without dispersion forces. Its volume there is 0.9% smaller. That gives a mean electronic permittivity of 5.06 and a static one of 28.1, with the lowest vibration at 81 cm⁻¹."], "on_the_method": {"caveats": ["Our DFT code calculated the vibrations at Γ and the Born charges in r²SCAN+rVV10, from the forces and the Berry phases with atoms moved, for the relaxed crystal, in its magnetic order. Perturbation theory here doesn't take that functional with spin, so the electronic permittivity is HSE06's, on the same structure. The field's k-mesh was a little too coarse. So the response is corrected by half of the change that PBEsol shows from that mesh to a converged one, since HSE06's electronic permittivity changed by about that share in our tests. Uncorrected, its mean is 4.20. In our tests HSE06's electronic permittivity was 5% below the measured one in MnO, and 7 to 25% below PBEsol+U's in four oxides."]}}, "run_times": {"this_calculation": ["Our DFT code, r²SCAN+rVV10 finite-difference Γ-point phonons with their ground state (20 atoms, 36 k-points, spin-polarised): 14 min on 16 vCPUs (AMD EPYC).", "Our DFT code, r²SCAN+rVV10 single point with Berry-phase polarisation, 18 runs (20 atoms, 60 k-points, spin-polarised): 44 s to 3.1 min each on 16 vCPUs, summing to 27 min.", "Our DFT code, HSE06 single point (20 atoms, 18 k-points, spin-polarised): 43 s on 16 vCPUs (AMD EPYC).", "Our DFT code, HSE06 DFPT permittivity and Born charges with their ground state (20 atoms, 18 k-points, spin-polarised): 14 min on 32 vCPUs (AMD EPYC).", "Our DFT code, PBEsol single point, 3 runs (20 atoms, spin-polarised): from 16 s (36 k-points) to 69 s (150 k-points) on 4 vCPUs, summing to 2.5 min.", "Our DFT code, PBEsol single point with band energies, 3 runs (20 atoms, 150 k-points, spin-polarised): from 29 s (bands at 74 k-points) to 47 s (bands at 5 k-points) on 16 vCPUs, summing to 2.0 min.", "Our DFT code, PBEsol single point with band energies (20 atoms, 150 k-points, bands at 4 k-points, spin-polarised): 64 s on 4 vCPUs (Intel Xeon).", "Our DFT code, PBEsol DFPT permittivity and Born charges with their ground state, 2 runs (20 atoms, spin-polarised): 42 s (18 k-points) and 2.4 min (36 k-points, 144-point k-mesh for the field's response in a reduced basis) on 16 vCPUs.", "Our DFT code, PBEsol relaxation (20 atoms, 36 k-points, spin-polarised, 5 steps): 12 s on 16 vCPUs (AMD EPYC).", "Our DFT code, PBEsol DFPT Γ-point phonons, permittivity and Born charges with their ground state (20 atoms, 36 k-points, 144-point k-mesh for the field's response in a reduced basis, spin-polarised): 15 min on 16 vCPUs (Intel Xeon).", "Together these used 24 vCPU-hours."]}}